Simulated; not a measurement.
{"material": "amorphous Al₀.₆Zr₀.₄O₁.₇ on 4H-SiC", "family": "amorphous insulators on GaN and silicon carbide", "design": {"channel": "4H-SiC", "host": "Al", "guest": "Zr", "share": 0.4, "nitrogen": 0}, "what": "one periodic stack of amorphous Al₀.₆Zr₀.₄O₁.₇ and 4H-SiC(0001), with two interfaces", "formula": "Al24Zr16C120H24O80Si120", "method": "Quenched from the melt with the learned potential PET-MAD, and partly relaxed in r²SCAN with the channel's inner planes held. The barriers use this stack's line-up, HSE06 edges for the channel, and dielectric-dependent PBE0 edges for the vibrating glass. The channel is two mirrored halves, whose backs are capped with hydrogen and face each other across a gap.", "check_against_measurements": {"summary": "Barriers for holes were compared with 18 photoemission values from three groups, mostly of simple oxides on GaN. A change of insulator within one group's values was 0.63 eV off, against 1.03 eV for predicting no change, but among the metal oxides alone it was hardly better than predicting no change. Barriers for electrons failed the same check (1.6 eV off, no better than no change), and oxynitrides, the interface's own dipole and the other properties are unchecked.", "properties": {"barrier for holes": {"bar": "missed, with an error in a change of 0.63 eV, where 0.5 was allowed and predicting no change gives 1.03", "least_change_taken_as_resolved": "0.65 eV"}}, "failed": {"barrier for electrons": "an error in a change of 1.63 eV, against a bar of 0.50 and 1.60 for predicting no change"}}, "known_limit": "Against 12 measured cases on GaN and SiC, ten of this method's conduction edges were within about 0.8 eV, as often high as low. MgO's was about 3 eV too low, and that of an oxide of Al and Ti 1.5 eV too high. So a change in the barrier for electrons between insulators was no better than predicting none.", "caveats": ["By our own rule, a cell is partly crystallised if its cations' strongest Bragg peak is over half a perfect crystal's. Glassy ones have 0.15 to 0.4 of it, and some lie between.", "The hybrid's gaps of these glasses can miss those of real films by about 2 eV either way. Silica's is 9.9 eV against a measured 8.9 (Afanas'ev and Stesmans, 2000), and MgO's barriers on GaN are 2.3 eV for holes and 0.1 for electrons, against a measured 1.2 and 2.8 (Supardan and colleagues, 2019)."], "against_photoemission": "This very pair wasn't compared. In the check's Al₂O₃ on 4H-SiC, the insulator's conduction edge over the channel's valence edge is 0.82 eV below one group's measured value, and the barrier for holes is 0.71 eV above one group's measured value. This design may miss by another amount.", "quench_ps": 13.8, "partly_crystallised": false, "strongest_bragg_peak_of_the_cations": 0.254, "barriers_ev": {"electrons": 0.6, "holes": 2.901}, "r2scan_gap_at_one_k_point_ev": 2.3, "largest_force_left_ev_angstrom": 0.127, "structure_from_learned_potential": {"lattice_angstrom": [[9.228, 5.328, 0.0], [-9.228, 5.328, 0.0], [0.0, 0.0, 44.742]], "sites_fractional": [["Si", 0.0002, 0.5059, 0.614], ["Si", 0.1634, 0.8389, 0.6108], ["Si", 0.9969, 0.0011, 0.6106], ["Si", 0.1704, 0.3413, 0.6146], ["Si", 0.3298, 0.6736, 0.6121], ["Si", 0.3256, 0.1665, 0.6142], ["Si", 0.4992, 0.5002, 0.6129], ["Si", 0.6616, 0.8351, 0.6127], ["Si", 0.4986, 0.0051, 0.6128], ["Si", 0.6624, 0.3349, 0.6102], ["Si", 0.8302, 0.6666, 0.6135], ["Si", 0.8314, 0.17, 0.6132], ["C", 0.1634, 0.6689, 0.5978], ["C", 0.3331, 0.005, 0.5985], ["C", 0.1641, 0.1713, 0.5988], ["C", 0.3353, 0.5067, 0.5993], ["C", 0.4977, 0.8376, 0.5987], ["C", 0.4942, 0.3333, 0.5982], ["C", 0.6642, 0.6686, 0.5993], ["C", 0.8286, 0.0019, 0.5984], ["C", 0.6656, 0.1691, 0.5982], ["C", 0.8329, 0.5018, 0.5986], ["C", 0.9946, 0.8331, 0.5977], ["C", 0.0005, 0.3377, 0.6005], ["Si", 0.1658, 0.6664, 0.5561], ["Si", 0.3337, 0.0014, 0.5564], ["Si", 0.1666, 0.168, 0.5566], ["Si", 0.3338, 0.5011, 0.5567], ["Si", 0.4996, 0.8341, 0.5563], ["Si", 0.4983, 0.333, 0.5562], ["Si", 0.6663, 0.667, 0.5566], ["Si", 0.8322, 0.0003, 0.5563], ["Si", 0.6665, 0.1667, 0.5561], ["Si", 0.834, 0.5007, 0.5564], ["Si", 0.9986, 0.8327, 0.556], ["Si", 0.0002, 0.3341, 0.5572], ["C", 0.1667, 0.5, 0.5423], ["C", 0.3333, 0.8333, 0.5423], ["C", 0.1667, 1.0, 0.5423], ["C", 0.3333, 0.3333, 0.5423], ["C", 0.5, 0.6667, 0.5423], ["C", 0.5, 0.1667, 0.5423], ["C", 0.6667, 0.5, 0.5423], ["C", 0.8333, 0.8333, 0.5423], ["C", 0.6667, 1.0, 0.5423], ["C", 0.8333, 0.3333, 0.5423], ["C", 0.0, 0.6667, 0.5423], ["C", 0.0, 0.1667, 0.5423], ["Si", 0.1667, 0.5, 0.4999], ["Si", 0.3333, 0.8333, 0.4999], ["Si", 0.1667, 1.0, 0.4999], ["Si", 0.3333, 0.3333, 0.4999], ["Si", 0.5, 0.6667, 0.4999], ["Si", 0.5, 0.1667, 0.4999], ["Si", 0.6667, 0.5, 0.4999], ["Si", 0.8333, 0.8333, 0.4999], ["Si", 0.6667, 1.0, 0.4999], ["Si", 0.8333, 0.3333, 0.4999], ["Si", 0.0, 0.6667, 0.4999], ["Si", 0.0, 0.1667, 0.4999], ["C", 0.1667, 0.6667, 0.4859], ["C", 0.3333, 0.0, 0.4859], ["C", 0.1667, 0.1667, 0.4859], ["C", 0.3333, 0.5, 0.4859], ["C", 0.5, 0.8333, 0.4859], ["C", 0.5, 0.3333, 0.4859], ["C", 0.6667, 0.6667, 0.4859], ["C", 0.8333, 0.0, 0.4859], ["C", 0.6667, 0.1667, 0.4859], ["C", 0.8333, 0.5, 0.4859], ["C", 0.0, 0.8333, 0.4859], ["C", 0.0, 0.3333, 0.4859], ["Si", 0.1667, 0.6667, 0.4437], ["Si", 0.3333, 0.0, 0.4437], ["Si", 0.1667, 0.1667, 0.4437], ["Si", 0.3333, 0.5, 0.4437], ["Si", 0.5, 0.8333, 0.4437], ["Si", 0.5, 0.3333, 0.4437], ["Si", 0.6667, 0.6667, 0.4437], ["Si", 0.8333, 0.0, 0.4437], ["Si", 0.6667, 0.1667, 0.4437], ["Si", 0.8333, 0.5, 0.4437], ["Si", 0.0, 0.8333, 0.4437], ["Si", 0.0, 0.3333, 0.4437], ["C", 1.0, 0.5, 0.4297], ["C", 0.1667, 0.8333, 0.4297], ["C", 0.0, 0.0, 0.4297], ["C", 0.1667, 0.3333, 0.4297], ["C", 0.3333, 0.6667, 0.4297], ["C", 0.3333, 0.1667, 0.4297], ["C", 0.5, 0.5, 0.4297], ["C", 0.6667, 0.8333, 0.4297], ["C", 0.5, 1.0, 0.4297], ["C", 0.6667, 0.3333, 0.4297], ["C", 0.8333, 0.6667, 0.4297], ["C", 0.8333, 0.1667, 0.4297], ["Si", 1.0, 0.5, 0.3874], ["Si", 0.1667, 0.8333, 0.3874], ["Si", 0.0, 0.0, 0.3874], ["Si", 0.1667, 0.3333, 0.3874], ["Si", 0.3333, 0.6667, 0.3874], ["Si", 0.3333, 0.1667, 0.3874], ["Si", 0.5, 0.5, 0.3874], ["Si", 0.6667, 0.8333, 0.3874], ["Si", 0.5, 1.0, 0.3874], ["Si", 0.6667, 0.3333, 0.3874], ["Si", 0.8333, 0.6667, 0.3874], ["Si", 0.8333, 0.1667, 0.3874], ["C", 0.1667, 0.6667, 0.3733], ["C", 0.3333, 0.0, 0.3733], ["C", 0.1667, 0.1667, 0.3733], ["C", 0.3333, 0.5, 0.3733], ["C", 0.5, 0.8333, 0.3733], ["C", 0.5, 0.3333, 0.3733], ["C", 0.6667, 0.6667, 0.3733], ["C", 0.8333, 0.0, 0.3733], ["C", 0.6667, 0.1667, 0.3733], ["C", 0.8333, 0.5, 0.3733], ["C", 0.0, 0.8333, 0.3733], ["C", 0.0, 0.3333, 0.3733], ["H", 0.1667, 0.6667, 0.3494], ["H", 0.3333, 0.0, 0.3494], ["H", 0.1667, 0.1667, 0.3494], ["H", 0.3333, 0.5, 0.3494], ["H", 0.5, 0.8333, 0.3494], ["H", 0.5, 0.3333, 0.3494], ["H", 0.6667, 0.6667, 0.3494], ["H", 0.8333, 0.0, 0.3494], ["H", 0.6667, 0.1667, 0.3494], ["H", 0.8333, 0.5, 0.3494], ["H", 0.0, 0.8333, 0.3494], ["H", 0.0, 0.3333, 0.3494], ["Si", 0.0003, 0.4965, 0.9997], ["Si", 0.1685, 0.8345, 0.9999], ["Si", 0.007, 0.0002, 0.9975], ["Si", 0.1684, 0.3333, 0.9985], ["Si", 0.3329, 0.6709, 0.9982], ["Si", 0.3371, 0.1673, 0.9994], ["Si", 0.5036, 0.5021, 0.9991], ["Si", 0.67, 0.8314, 0.0022], ["Si", 0.5045, 0.0013, 0.9996], ["Si", 0.6691, 0.335, 0.9993], ["Si", 0.8351, 0.6671, 0.0008], ["Si", 0.8363, 0.1652, 0.9988], ["C", 0.166, 0.6659, 0.0131], ["C", 0.3361, 0.9996, 0.0138], ["C", 0.1695, 0.1684, 0.0133], ["C", 0.3343, 0.5024, 0.012], ["C", 0.5013, 0.8326, 0.0141], ["C", 0.5022, 0.3345, 0.0134], ["C", 0.6693, 0.6654, 0.0153], ["C", 0.8384, 0.0001, 0.0131], ["C", 0.6702, 0.1682, 0.0133], ["C", 0.8365, 0.5007, 0.0139], ["C", 0.0022, 0.8336, 0.0138], ["C", 0.0026, 0.3327, 0.0137], ["Si", 0.1665, 0.6665, 0.0559], ["Si", 0.3339, 0.0, 0.056], ["Si", 0.1669, 0.1671, 0.0556], ["Si", 0.3333, 0.5004, 0.0553], ["Si", 0.4997, 0.8329, 0.0562], ["Si", 0.5002, 0.3334, 0.0558], ["Si", 0.667, 0.6661, 0.0568], ["Si", 0.835, 0.0005, 0.0557], ["Si", 0.6672, 0.167, 0.0557], ["Si", 0.8339, 0.5001, 0.0562], ["Si", 0.0004, 0.8338, 0.056], ["Si", 0.0005, 0.3331, 0.0559], ["C", 0.1667, 0.5, 0.0702], ["C", 0.3333, 0.8333, 0.0702], ["C", 0.1667, 1.0, 0.0702], ["C", 0.3333, 0.3333, 0.0702], ["C", 0.5, 0.6667, 0.0702], ["C", 0.5, 0.1667, 0.0702], ["C", 0.6667, 0.5, 0.0702], ["C", 0.8333, 0.8333, 0.0702], ["C", 0.6667, 1.0, 0.0702], ["C", 0.8333, 0.3333, 0.0702], ["C", 0.0, 0.6667, 0.0702], ["C", 0.0, 0.1667, 0.0702], ["Si", 0.1667, 0.5, 0.1126], ["Si", 0.3333, 0.8333, 0.1126], ["Si", 0.1667, 1.0, 0.1126], ["Si", 0.3333, 0.3333, 0.1126], ["Si", 0.5, 0.6667, 0.1126], ["Si", 0.5, 0.1667, 0.1126], ["Si", 0.6667, 0.5, 0.1126], ["Si", 0.8333, 0.8333, 0.1126], ["Si", 0.6667, 1.0, 0.1126], ["Si", 0.8333, 0.3333, 0.1126], ["Si", 0.0, 0.6667, 0.1126], ["Si", 0.0, 0.1667, 0.1126], ["C", 0.1667, 0.6667, 0.1266], ["C", 0.3333, 0.0, 0.1266], ["C", 0.1667, 0.1667, 0.1266], ["C", 0.3333, 0.5, 0.1266], ["C", 0.5, 0.8333, 0.1266], ["C", 0.5, 0.3333, 0.1266], ["C", 0.6667, 0.6667, 0.1266], ["C", 0.8333, 0.0, 0.1266], ["C", 0.6667, 0.1667, 0.1266], ["C", 0.8333, 0.5, 0.1266], ["C", 0.0, 0.8333, 0.1266], ["C", 0.0, 0.3333, 0.1266], ["Si", 0.1667, 0.6667, 0.1688], ["Si", 0.3333, 0.0, 0.1688], ["Si", 0.1667, 0.1667, 0.1688], ["Si", 0.3333, 0.5, 0.1688], ["Si", 0.5, 0.8333, 0.1688], ["Si", 0.5, 0.3333, 0.1688], ["Si", 0.6667, 0.6667, 0.1688], ["Si", 0.8333, 0.0, 0.1688], ["Si", 0.6667, 0.1667, 0.1688], ["Si", 0.8333, 0.5, 0.1688], ["Si", 0.0, 0.8333, 0.1688], ["Si", 0.0, 0.3333, 0.1688], ["C", 1.0, 0.5, 0.1828], ["C", 0.1667, 0.8333, 0.1828], ["C", 0.0, 0.0, 0.1828], ["C", 0.1667, 0.3333, 0.1828], ["C", 0.3333, 0.6667, 0.1828], ["C", 0.3333, 0.1667, 0.1828], ["C", 0.5, 0.5, 0.1828], ["C", 0.6667, 0.8333, 0.1828], ["C", 0.5, 1.0, 0.1828], ["C", 0.6667, 0.3333, 0.1828], ["C", 0.8333, 0.6667, 0.1828], ["C", 0.8333, 0.1667, 0.1828], ["Si", 1.0, 0.5, 0.2251], ["Si", 0.1667, 0.8333, 0.2251], ["Si", 0.0, 0.0, 0.2251], ["Si", 0.1667, 0.3333, 0.2251], ["Si", 0.3333, 0.6667, 0.2251], ["Si", 0.3333, 0.1667, 0.2251], ["Si", 0.5, 0.5, 0.2251], ["Si", 0.6667, 0.8333, 0.2251], ["Si", 0.5, 1.0, 0.2251], ["Si", 0.6667, 0.3333, 0.2251], ["Si", 0.8333, 0.6667, 0.2251], ["Si", 0.8333, 0.1667, 0.2251], ["C", 0.1667, 0.6667, 0.2392], ["C", 0.3333, 0.0, 0.2392], ["C", 0.1667, 0.1667, 0.2392], ["C", 0.3333, 0.5, 0.2392], ["C", 0.5, 0.8333, 0.2392], ["C", 0.5, 0.3333, 0.2392], ["C", 0.6667, 0.6667, 0.2392], ["C", 0.8333, 0.0, 0.2392], ["C", 0.6667, 0.1667, 0.2392], ["C", 0.8333, 0.5, 0.2392], ["C", 0.0, 0.8333, 0.2392], ["C", 0.0, 0.3333, 0.2392], ["H", 0.1667, 0.6667, 0.2631], ["H", 0.3333, 0.0, 0.2631], ["H", 0.1667, 0.1667, 0.2631], ["H", 0.3333, 0.5, 0.2631], ["H", 0.5, 0.8333, 0.2631], ["H", 0.5, 0.3333, 0.2631], ["H", 0.6667, 0.6667, 0.2631], ["H", 0.8333, 0.0, 0.2631], ["H", 0.6667, 0.1667, 0.2631], ["H", 0.8333, 0.5, 0.2631], ["H", 0.0, 0.8333, 0.2631], ["H", 0.0, 0.3333, 0.2631], ["O", 0.1592, 0.8419, 0.6464], ["Zr", 0.8453, 0.9969, 0.6742], ["O", 0.8373, 0.3242, 0.9155], ["O", 0.2006, 0.1473, 0.9136], ["O", 0.4986, 0.4934, 0.7581], ["O", 0.7168, 0.4109, 0.7667], ["O", 0.348, 0.3877, 0.8063], ["O", 0.0179, 0.531, 0.6513], ["O", 0.1724, 0.9794, 0.7091], ["O", 0.6669, 0.8148, 0.9655], ["O", 0.424, 0.61, 0.6951], ["O", 0.2455, 0.9319, 0.9107], ["O", 0.5866, 0.2771, 0.8199], ["Al", 0.6679, 0.6605, 0.9447], ["O", 0.3808, 0.9528, 0.7962], ["Zr", 0.8163, 0.4548, 0.8085], ["O", 0.578, 0.1846, 0.8785], ["O", 0.6518, 0.839, 0.6501], ["Al", 0.1881, 0.5702, 0.7731], ["O", 0.2091, 0.4279, 0.76], ["O", 0.8369, 0.1416, 0.8688], ["Zr", 0.8223, 0.4938, 0.9338], ["O", 0.2999, 0.6778, 0.8048], ["O", 0.5106, 0.0154, 0.6498], ["Al", 0.2833, 0.143, 0.6889], ["Zr", 0.0804, 0.2826, 0.7271], ["Al", 0.9452, 0.4908, 0.6896], ["O", 0.7117, 0.7896, 0.854], ["O", 0.8094, 0.6421, 0.6495], ["O", 0.5415, 0.9207, 0.8413], ["O", 0.8328, 0.0057, 0.8167], ["Al", 0.2978, 0.3817, 0.845], ["Al", 0.2538, 0.612, 0.843], ["O", 0.2815, 0.3069, 0.7034], ["Al", 0.5199, 0.5447, 0.7976], ["O", 0.2177, 0.7535, 0.854], ["O", 0.6159, 0.1615, 0.7373], ["Zr", 0.1624, 0.7976, 0.7929], ["O", 0.807, 0.8455, 0.708], ["Al", 0.1824, 0.8157, 0.7235], ["O", 0.3329, 0.1576, 0.9634], ["Zr", 0.8067, 0.7927, 0.8129], ["O", 0.8511, 0.1712, 0.9627], ["Al", 0.2301, 0.3196, 0.9253], ["O", 0.4605, 0.3831, 0.8592], ["O", 0.8034, 0.2595, 0.7999], ["Zr", 0.5484, 0.1558, 0.7834], ["Al", 0.0302, 0.27, 0.8706], ["O", 0.0309, 0.5626, 0.7913], ["Zr", 0.4851, 0.8101, 0.684], ["O", 0.3484, 0.77, 0.9075], ["Al", 0.9775, 0.32, 0.9421], ["O", 0.3266, 0.6943, 0.9612], ["O", 0.0307, 0.9964, 0.9618], ["Al", 0.6728, 0.4986, 0.6697], ["O", 0.4725, 0.2108, 0.6972], ["O", 0.324, 0.0746, 0.8576], ["O", 0.0699, 0.3128, 0.9088], ["O", 0.9987, 0.3837, 0.7078], ["Al", 0.1783, 0.7203, 0.6676], ["O", 0.9939, 0.4824, 0.9621], ["O", 0.3738, 0.4631, 0.9075], ["O", 0.9832, 0.9918, 0.6466], ["Zr", 0.6386, 0.7019, 0.7361], ["Al", 0.1734, 0.0709, 0.8773], ["O", 0.0105, 0.1045, 0.7026], ["Al", 0.2046, 0.7586, 0.9314], ["O", 0.321, 0.6937, 0.6489], ["O", 0.7568, 0.4053, 0.6949], ["O", 0.1985, 0.3695, 0.6503], ["O", 0.7011, 0.5585, 0.9113], ["O", 0.6233, 0.9965, 0.7794], ["Al", 0.3478, 0.4452, 0.6751], ["O", 0.1513, 0.2086, 0.8581], ["O", 0.5178, 0.5189, 0.9632], ["Zr", 0.6291, 0.1806, 0.6798], ["O", 0.8746, 0.5375, 0.8506], ["Al", 0.8141, 0.11, 0.789], ["O", 0.6793, 0.0287, 0.6966], ["O", 0.3088, 0.1625, 0.65], ["O", 0.6017, 0.9906, 0.9023], ["O", 0.6888, 0.5725, 0.8103], ["Zr", 0.998, 0.9611, 0.7374], ["Al", 0.1908, 0.0202, 0.9424], ["Zr", 0.5223, 0.8435, 0.9373], ["O", 0.1702, 0.8425, 0.9627], ["O", 0.0922, 0.8511, 0.7563], ["Al", 0.7227, 0.175, 0.8942], ["O", 0.8228, 0.6611, 0.9633], ["Al", 0.4872, 0.8453, 0.8031], ["O", 0.1285, 0.4254, 0.8471], ["Zr", 0.4065, 0.9478, 0.8793], ["O", 0.6126, 0.7379, 0.9148], ["O", 0.8639, 0.112, 0.7505], ["Zr", 0.5848, 0.3637, 0.7332], ["Zr", 0.5444, 0.5822, 0.8835], ["O", 0.6527, 0.3358, 0.6468], ["O", 0.1562, 0.3352, 0.9609], ["O", 0.5675, 0.7288, 0.7946], ["Al", 0.6702, 0.0267, 0.7379], ["O", 0.135, 0.1571, 0.7584], ["O", 0.557, 0.8313, 0.7313], ["Zr", 0.0198, 0.7193, 0.8703], ["O", 0.3995, 0.5827, 0.8509], ["O", 0.0309, 0.6471, 0.9126], ["Al", 0.4923, 0.2419, 0.8536], ["O", 0.5157, 0.9935, 0.9634], ["O", 0.8223, 0.1643, 0.6502], ["Al", 0.3075, 0.3135, 0.7692], ["O", 0.504, 0.4861, 0.6507], ["O", 0.997, 0.7919, 0.8167], ["O", 0.0183, 0.9004, 0.8732], ["O", 0.0549, 0.6711, 0.6996], ["O", 0.4172, 0.2251, 0.7631], ["O", 0.6843, 0.3541, 0.9632], ["O", 0.6337, 0.5435, 0.7067], ["Al", 0.7239, 0.9625, 0.8512], ["O", 0.3195, 0.8349, 0.6958], ["O", 0.2302, 0.7246, 0.7523], ["O", 0.817, 0.8129, 0.7649]]}, "structure_after_r2scan": {"lattice_angstrom": [[9.228, 5.328, 0.0], [-9.228, 5.328, 0.0], [0.0, 0.0, 44.742]], "sites_fractional": [["Si", 0.0001, 0.5035, 0.6138], ["Si", 0.1635, 0.8368, 0.6113], ["Si", 0.9974, 0.9995, 0.6109], ["Si", 0.1704, 0.3389, 0.6147], ["Si", 0.3295, 0.6706, 0.6121], ["Si", 0.3261, 0.1641, 0.6141], ["Si", 0.4992, 0.4977, 0.6127], ["Si", 0.6611, 0.8321, 0.6126], ["Si", 0.4975, 0.0018, 0.6125], ["Si", 0.6622, 0.3329, 0.6101], ["Si", 0.8301, 0.6645, 0.6137], ["Si", 0.8311, 0.168, 0.6134], ["C", 0.1634, 0.6673, 0.5981], ["C", 0.3323, 0.0023, 0.5985], ["C", 0.1641, 0.1693, 0.599], ["C", 0.3351, 0.5045, 0.5995], ["C", 0.4973, 0.8348, 0.5987], ["C", 0.4944, 0.3313, 0.5982], ["C", 0.6643, 0.6667, 0.5994], ["C", 0.8287, 1.0, 0.5987], ["C", 0.6653, 0.1672, 0.5984], ["C", 0.8328, 0.5, 0.5987], ["C", 0.9951, 0.8318, 0.5981], ["C", 0.0004, 0.3355, 0.6007], ["Si", 0.1658, 0.6663, 0.5561], ["Si", 0.3335, 0.0009, 0.5564], ["Si", 0.1666, 0.1675, 0.5567], ["Si", 0.3339, 0.5008, 0.5567], ["Si", 0.4994, 0.8335, 0.5563], ["Si", 0.4982, 0.3325, 0.5562], ["Si", 0.6663, 0.6666, 0.5566], ["Si", 0.8322, 0.9999, 0.5563], ["Si", 0.6665, 0.1664, 0.5561], ["Si", 0.8341, 0.5004, 0.5564], ["Si", 0.9986, 0.8323, 0.5562], ["Si", 0.0002, 0.3336, 0.5572], ["C", 0.1667, 0.5, 0.5423], ["C", 0.3333, 0.8333, 0.5423], ["C", 0.1667, 1.0, 0.5423], ["C", 0.3333, 0.3333, 0.5423], ["C", 0.5, 0.6667, 0.5423], ["C", 0.5, 0.1667, 0.5423], ["C", 0.6667, 0.5, 0.5423], ["C", 0.8333, 0.8333, 0.5423], ["C", 0.6667, 1.0, 0.5423], ["C", 0.8333, 0.3333, 0.5423], ["C", 0.0, 0.6667, 0.5423], ["C", 0.0, 0.1667, 0.5423], ["Si", 0.1667, 0.5, 0.4999], ["Si", 0.3333, 0.8333, 0.4999], ["Si", 0.1667, 1.0, 0.4999], ["Si", 0.3333, 0.3333, 0.4999], ["Si", 0.5, 0.6667, 0.4999], ["Si", 0.5, 0.1667, 0.4999], ["Si", 0.6667, 0.5, 0.4999], ["Si", 0.8333, 0.8333, 0.4999], ["Si", 0.6667, 1.0, 0.4999], ["Si", 0.8333, 0.3333, 0.4999], ["Si", 0.0, 0.6667, 0.4999], ["Si", 0.0, 0.1667, 0.4999], ["C", 0.1667, 0.6667, 0.4859], ["C", 0.3333, 0.0, 0.4859], ["C", 0.1667, 0.1667, 0.4859], ["C", 0.3333, 0.5, 0.4859], ["C", 0.5, 0.8333, 0.4859], ["C", 0.5, 0.3333, 0.4859], ["C", 0.6667, 0.6667, 0.4859], ["C", 0.8333, 0.0, 0.4859], ["C", 0.6667, 0.1667, 0.4859], ["C", 0.8333, 0.5, 0.4859], ["C", 0.0, 0.8333, 0.4859], ["C", 0.0, 0.3333, 0.4859], ["Si", 0.1667, 0.6667, 0.4437], ["Si", 0.3333, 0.0, 0.4437], ["Si", 0.1667, 0.1667, 0.4437], ["Si", 0.3333, 0.5, 0.4437], ["Si", 0.5, 0.8333, 0.4437], ["Si", 0.5, 0.3333, 0.4437], ["Si", 0.6667, 0.6667, 0.4437], ["Si", 0.8333, 0.0, 0.4437], ["Si", 0.6667, 0.1667, 0.4437], ["Si", 0.8333, 0.5, 0.4437], ["Si", 0.0, 0.8333, 0.4437], ["Si", 0.0, 0.3333, 0.4437], ["C", 1.0, 0.5, 0.4297], ["C", 0.1667, 0.8333, 0.4297], ["C", 0.0, 0.0, 0.4297], ["C", 0.1667, 0.3333, 0.4297], ["C", 0.3333, 0.6667, 0.4297], ["C", 0.3333, 0.1667, 0.4297], ["C", 0.5, 0.5, 0.4297], ["C", 0.6667, 0.8333, 0.4297], ["C", 0.5, 1.0, 0.4297], ["C", 0.6667, 0.3333, 0.4297], ["C", 0.8333, 0.6667, 0.4297], ["C", 0.8333, 0.1667, 0.4297], ["Si", 1.0, 0.5, 0.3874], ["Si", 0.1667, 0.8333, 0.3874], ["Si", 0.0, 0.0, 0.3874], ["Si", 0.1667, 0.3333, 0.3874], ["Si", 0.3333, 0.6667, 0.3874], ["Si", 0.3333, 0.1667, 0.3874], ["Si", 0.5, 0.5, 0.3874], ["Si", 0.6667, 0.8333, 0.3874], ["Si", 0.5, 1.0, 0.3874], ["Si", 0.6667, 0.3333, 0.3874], ["Si", 0.8333, 0.6667, 0.3874], ["Si", 0.8333, 0.1667, 0.3874], ["C", 0.1667, 0.6667, 0.3733], ["C", 0.3333, 0.0, 0.3733], ["C", 0.1667, 0.1667, 0.3733], ["C", 0.3333, 0.5, 0.3733], ["C", 0.5, 0.8333, 0.3733], ["C", 0.5, 0.3333, 0.3733], ["C", 0.6667, 0.6667, 0.3733], ["C", 0.8333, 0.0, 0.3733], ["C", 0.6667, 0.1667, 0.3733], ["C", 0.8333, 0.5, 0.3733], ["C", 0.0, 0.8333, 0.3733], ["C", 0.0, 0.3333, 0.3733], ["H", 0.1667, 0.6667, 0.3494], ["H", 0.3333, 0.0, 0.3494], ["H", 0.1667, 0.1667, 0.3494], ["H", 0.3333, 0.5, 0.3494], ["H", 0.5, 0.8333, 0.3494], ["H", 0.5, 0.3333, 0.3494], ["H", 0.6667, 0.6667, 0.3494], ["H", 0.8333, 0.0, 0.3494], ["H", 0.6667, 0.1667, 0.3494], ["H", 0.8333, 0.5, 0.3494], ["H", 0.0, 0.8333, 0.3494], ["H", 0.0, 0.3333, 0.3494], ["Si", 0.9994, 0.4949, 0.0001], ["Si", 0.1678, 0.833, 0.0002], ["Si", 0.0062, 0.9987, 0.998], ["Si", 0.1675, 0.3317, 0.9991], ["Si", 0.3321, 0.6691, 0.9987], ["Si", 0.3362, 0.1662, 0.9996], ["Si", 0.5029, 0.5009, 0.9996], ["Si", 0.67, 0.8306, 0.0024], ["Si", 0.5041, 0.9999, 0.9998], ["Si", 0.6678, 0.3332, 0.9998], ["Si", 0.8347, 0.6659, 0.001], ["Si", 0.8356, 0.1638, 0.9992], ["C", 0.1652, 0.6647, 0.0132], ["C", 0.3356, 0.9985, 0.0138], ["C", 0.169, 0.1673, 0.0135], ["C", 0.3337, 0.501, 0.0122], ["C", 0.5012, 0.8316, 0.0141], ["C", 0.5012, 0.3332, 0.0136], ["C", 0.669, 0.6647, 0.0154], ["C", 0.8378, 0.9989, 0.0133], ["C", 0.6694, 0.1668, 0.0135], ["C", 0.8357, 0.4994, 0.014], ["C", 0.0016, 0.832, 0.0139], ["C", 0.0019, 0.3315, 0.0139], ["Si", 0.1662, 0.6661, 0.056], ["Si", 0.3338, 0.9998, 0.056], ["Si", 0.1667, 0.1668, 0.0557], ["Si", 0.3332, 0.5002, 0.0555], ["Si", 0.4997, 0.8326, 0.0562], ["Si", 0.5, 0.3331, 0.0559], ["Si", 0.6671, 0.666, 0.0568], ["Si", 0.8348, 0.0002, 0.0559], ["Si", 0.667, 0.1666, 0.0559], ["Si", 0.8339, 0.4999, 0.0562], ["Si", 0.0001, 0.8333, 0.0561], ["Si", 0.0003, 0.3328, 0.0561], ["C", 0.1667, 0.5, 0.0702], ["C", 0.3333, 0.8333, 0.0702], ["C", 0.1667, 1.0, 0.0702], ["C", 0.3333, 0.3333, 0.0702], ["C", 0.5, 0.6667, 0.0702], ["C", 0.5, 0.1667, 0.0702], ["C", 0.6667, 0.5, 0.0702], ["C", 0.8333, 0.8333, 0.0702], ["C", 0.6667, 1.0, 0.0702], ["C", 0.8333, 0.3333, 0.0702], ["C", 0.0, 0.6667, 0.0702], ["C", 0.0, 0.1667, 0.0702], ["Si", 0.1667, 0.5, 0.1126], ["Si", 0.3333, 0.8333, 0.1126], ["Si", 0.1667, 1.0, 0.1126], ["Si", 0.3333, 0.3333, 0.1126], ["Si", 0.5, 0.6667, 0.1126], ["Si", 0.5, 0.1667, 0.1126], ["Si", 0.6667, 0.5, 0.1126], ["Si", 0.8333, 0.8333, 0.1126], ["Si", 0.6667, 1.0, 0.1126], ["Si", 0.8333, 0.3333, 0.1126], ["Si", 0.0, 0.6667, 0.1126], ["Si", 0.0, 0.1667, 0.1126], ["C", 0.1667, 0.6667, 0.1266], ["C", 0.3333, 0.0, 0.1266], ["C", 0.1667, 0.1667, 0.1266], ["C", 0.3333, 0.5, 0.1266], ["C", 0.5, 0.8333, 0.1266], ["C", 0.5, 0.3333, 0.1266], ["C", 0.6667, 0.6667, 0.1266], ["C", 0.8333, 0.0, 0.1266], ["C", 0.6667, 0.1667, 0.1266], ["C", 0.8333, 0.5, 0.1266], ["C", 0.0, 0.8333, 0.1266], ["C", 0.0, 0.3333, 0.1266], ["Si", 0.1667, 0.6667, 0.1688], ["Si", 0.3333, 0.0, 0.1688], ["Si", 0.1667, 0.1667, 0.1688], ["Si", 0.3333, 0.5, 0.1688], ["Si", 0.5, 0.8333, 0.1688], ["Si", 0.5, 0.3333, 0.1688], ["Si", 0.6667, 0.6667, 0.1688], ["Si", 0.8333, 0.0, 0.1688], ["Si", 0.6667, 0.1667, 0.1688], ["Si", 0.8333, 0.5, 0.1688], ["Si", 0.0, 0.8333, 0.1688], ["Si", 0.0, 0.3333, 0.1688], ["C", 1.0, 0.5, 0.1828], ["C", 0.1667, 0.8333, 0.1828], ["C", 0.0, 0.0, 0.1828], ["C", 0.1667, 0.3333, 0.1828], ["C", 0.3333, 0.6667, 0.1828], ["C", 0.3333, 0.1667, 0.1828], ["C", 0.5, 0.5, 0.1828], ["C", 0.6667, 0.8333, 0.1828], ["C", 0.5, 1.0, 0.1828], ["C", 0.6667, 0.3333, 0.1828], ["C", 0.8333, 0.6667, 0.1828], ["C", 0.8333, 0.1667, 0.1828], ["Si", 1.0, 0.5, 0.2251], ["Si", 0.1667, 0.8333, 0.2251], ["Si", 0.0, 0.0, 0.2251], ["Si", 0.1667, 0.3333, 0.2251], ["Si", 0.3333, 0.6667, 0.2251], ["Si", 0.3333, 0.1667, 0.2251], ["Si", 0.5, 0.5, 0.2251], ["Si", 0.6667, 0.8333, 0.2251], ["Si", 0.5, 1.0, 0.2251], ["Si", 0.6667, 0.3333, 0.2251], ["Si", 0.8333, 0.6667, 0.2251], ["Si", 0.8333, 0.1667, 0.2251], ["C", 0.1667, 0.6667, 0.2392], ["C", 0.3333, 0.0, 0.2392], ["C", 0.1667, 0.1667, 0.2392], ["C", 0.3333, 0.5, 0.2392], ["C", 0.5, 0.8333, 0.2392], ["C", 0.5, 0.3333, 0.2392], ["C", 0.6667, 0.6667, 0.2392], ["C", 0.8333, 0.0, 0.2392], ["C", 0.6667, 0.1667, 0.2392], ["C", 0.8333, 0.5, 0.2392], ["C", 0.0, 0.8333, 0.2392], ["C", 0.0, 0.3333, 0.2392], ["H", 0.1667, 0.6667, 0.2631], ["H", 0.3333, 0.0, 0.2631], ["H", 0.1667, 0.1667, 0.2631], ["H", 0.3333, 0.5, 0.2631], ["H", 0.5, 0.8333, 0.2631], ["H", 0.5, 0.3333, 0.2631], ["H", 0.6667, 0.6667, 0.2631], ["H", 0.8333, 0.0, 0.2631], ["H", 0.6667, 0.1667, 0.2631], ["H", 0.8333, 0.5, 0.2631], ["H", 0.0, 0.8333, 0.2631], ["H", 0.0, 0.3333, 0.2631], ["O", 0.161, 0.8385, 0.647], ["Zr", 0.8434, 0.9902, 0.674], ["O", 0.8348, 0.3181, 0.9157], ["O", 0.1953, 0.1387, 0.914], ["O", 0.4972, 0.4833, 0.7584], ["O", 0.7282, 0.4184, 0.7659], ["O", 0.3459, 0.3759, 0.8068], ["O", 0.0184, 0.5266, 0.6514], ["O", 0.1722, 0.9719, 0.7095], ["O", 0.6674, 0.8133, 0.9656], ["O", 0.4277, 0.6031, 0.6956], ["O", 0.2456, 0.9288, 0.9109], ["O", 0.5803, 0.2698, 0.8196], ["Al", 0.6675, 0.6577, 0.9451], ["O", 0.3742, 0.9394, 0.7975], ["Zr", 0.8115, 0.4447, 0.8085], ["O", 0.5773, 0.1755, 0.878], ["O", 0.6507, 0.8341, 0.6503], ["Al", 0.1861, 0.5582, 0.7734], ["O", 0.2084, 0.4166, 0.7605], ["O", 0.835, 0.1312, 0.8695], ["Zr", 0.8186, 0.4871, 0.9345], ["O", 0.2978, 0.6666, 0.805], ["O", 0.5089, 0.0086, 0.6497], ["Al", 0.286, 0.1335, 0.6886], ["Zr", 0.0864, 0.2758, 0.7263], ["Al", 0.9468, 0.4824, 0.6896], ["O", 0.7121, 0.7811, 0.8543], ["O", 0.8103, 0.64, 0.6498], ["O", 0.5399, 0.91, 0.8417], ["O", 0.8291, 0.9955, 0.817], ["Al", 0.2955, 0.3718, 0.8456], ["Al", 0.2494, 0.6004, 0.8433], ["O", 0.2821, 0.2979, 0.7028], ["Al", 0.517, 0.5331, 0.7979], ["O", 0.2131, 0.7414, 0.854], ["O", 0.6158, 0.1545, 0.74], ["Zr", 0.1567, 0.783, 0.7932], ["O", 0.8033, 0.8349, 0.7074], ["Al", 0.1804, 0.8066, 0.724], ["O", 0.3311, 0.1567, 0.9635], ["Zr", 0.802, 0.7818, 0.813], ["O", 0.8498, 0.1683, 0.9631], ["Al", 0.226, 0.3106, 0.9262], ["O", 0.4573, 0.3736, 0.8601], ["O", 0.7888, 0.2434, 0.8005], ["Zr", 0.5411, 0.1387, 0.7847], ["Al", 0.0281, 0.2595, 0.8713], ["O", 0.0302, 0.5488, 0.7923], ["Zr", 0.4838, 0.8034, 0.6841], ["O", 0.3457, 0.7647, 0.9078], ["Al", 0.9761, 0.316, 0.9425], ["O", 0.3257, 0.692, 0.9617], ["O", 0.0297, 0.9936, 0.9623], ["Al", 0.6743, 0.4938, 0.6694], ["O", 0.4731, 0.1967, 0.6978], ["O", 0.3229, 0.0669, 0.8581], ["O", 0.0669, 0.3047, 0.9093], ["O", 0.0052, 0.379, 0.7078], ["Al", 0.1768, 0.714, 0.6677], ["O", 0.9914, 0.4784, 0.9623], ["O", 0.3698, 0.4537, 0.9083], ["O", 0.9851, 0.9912, 0.6471], ["Zr", 0.6357, 0.6901, 0.7349], ["Al", 0.1725, 0.0603, 0.8782], ["O", 0.0058, 0.0936, 0.7032], ["Al", 0.2028, 0.7551, 0.9315], ["O", 0.3208, 0.6886, 0.6493], ["O", 0.759, 0.395, 0.6951], ["O", 0.1986, 0.3655, 0.6506], ["O", 0.6985, 0.5525, 0.9116], ["O", 0.6174, 0.9814, 0.7799], ["Al", 0.3495, 0.4388, 0.6748], ["O", 0.1496, 0.1984, 0.8588], ["O", 0.5177, 0.5177, 0.9637], ["Zr", 0.6304, 0.174, 0.6785], ["O", 0.8706, 0.5237, 0.8509], ["Al", 0.8085, 0.0989, 0.7894], ["O", 0.6763, 0.0225, 0.6972], ["O", 0.313, 0.1593, 0.6501], ["O", 0.5993, 0.9833, 0.9027], ["O", 0.6849, 0.562, 0.8113], ["Zr", 0.9943, 0.9503, 0.7375], ["Al", 0.189, 0.0156, 0.9432], ["Zr", 0.52, 0.8387, 0.9382], ["O", 0.1696, 0.8404, 0.9628], ["O", 0.0891, 0.8408, 0.7565], ["Al", 0.721, 0.1675, 0.8945], ["O", 0.8219, 0.6578, 0.9634], ["Al", 0.4847, 0.8317, 0.804], ["O", 0.1258, 0.4138, 0.8476], ["Zr", 0.4052, 0.9402, 0.8794], ["O", 0.6083, 0.7306, 0.9152], ["O", 0.8599, 0.102, 0.7512], ["Zr", 0.5891, 0.353, 0.734], ["Zr", 0.54, 0.5733, 0.8845], ["O", 0.6525, 0.3328, 0.6469], ["O", 0.1537, 0.3321, 0.9615], ["O", 0.5654, 0.7173, 0.7958], ["Al", 0.6677, 0.0176, 0.7385], ["O", 0.1348, 0.1472, 0.7581], ["O", 0.5562, 0.8229, 0.7312], ["Zr", 0.0156, 0.7073, 0.8703], ["O", 0.3957, 0.5728, 0.8514], ["O", 0.0295, 0.643, 0.9128], ["Al", 0.4902, 0.2341, 0.8538], ["O", 0.5147, 0.9906, 0.9635], ["O", 0.8194, 0.1597, 0.6505], ["Al", 0.307, 0.3026, 0.7696], ["O", 0.5053, 0.4825, 0.6507], ["O", 0.9904, 0.7762, 0.8166], ["O", 0.0185, 0.89, 0.8733], ["O", 0.0537, 0.663, 0.6999], ["O", 0.4181, 0.2164, 0.7636], ["O", 0.6815, 0.3499, 0.9636], ["O", 0.6327, 0.5301, 0.7066], ["Al", 0.7221, 0.9528, 0.8518], ["O", 0.318, 0.8261, 0.6965], ["O", 0.2251, 0.7122, 0.7527], ["O", 0.8131, 0.8006, 0.7644]]}, "definitions": "The barrier for holes is the channel's valence edge less the insulator's, and that for electrons is the insulator's conduction edge less the channel's. By our own rule, the glass's valence edge passes over one filled level for every 20 anions, which in oxides usually puts it 0.2 to 0.7 eV under the highest, and with nitrogen can put it further. Its conduction edge passes over up to as many empty levels that are spread over fewer than ten atoms.", "run_times": ["r²SCAN and HSE06 on the channel's crystal (8 atoms): 8 s on 16 vCPUs (Intel Xeon).", "melt, quench and vibrations of the glass with PET-MAD, 6 runs (108 atoms): 985 to 3,198 s each on 4 vCPUs (AMD EPYC, Intel Xeon).", "r²SCAN relaxation of the glass in the DFT code, 6 runs (108 atoms): 69 to 282 s each on 16 vCPUs (AMD EPYC, Intel Xeon).", "levels of the glass in the DFT code, once with HSE06 and twice with dielectric-dependent PBE0, 6 runs (108 atoms): 236 to 320 s each on 16 vCPUs (AMD EPYC).", "melt and quench of the insulator on the channel with PET-MAD, 10 runs (288 atoms): 1,378 to 4,915 s each on 16 vCPUs (AMD EPYC, Intel Xeon).", "r²SCAN relaxation of the stack in the DFT code, 10 runs (384 atoms): 168 to 424 s each on 16 vCPUs (AMD EPYC, Intel Xeon)."]}